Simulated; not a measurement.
{"formula": "MgCoCu", "space_group": "Imma", "property": "magnetic moments under pressure", "method": {"name": "r²SCAN, from cells of slightly less and more volume with the shape and atoms relaxed, at 0 K", "program": "dft", "known_error": "In our tests of r²SCAN on three strongly magnetic metals, the net moment's fall with pressure was within 12% of the measured one in two of them, but three times too small in YFe₂, and in 29 crystals whose d ln m/d ln V was 1 or more, another meta-GGA found no magnetic order in half, and typically differed by a factor of two in the rest."}, "notes": ["The remaining notes are on the crystal's structure and ground state.", "r²SCAN puts the magnetic metals Cr, Fe and Co too low in energy beside many of their compounds, so one that has been made can seem unstable, most of all where that element is among its competing phases.", "r²SCAN can give a metal moments that are too large, or that the real one lacks, and can choose the wrong order."], "values": {"log_moment_slope_with_log_volume": 1.04, "hydrostatic_bulk_modulus_GPa": 103}, "structure": {"cell": {"a": 4.775, "b": 5.009, "c": 6.898}, "sites": [["Mg", "4e", 0, 0.25, 0.6202], ["Co", "4c", 0.25, 0.25, 0.25], ["Cu", "4a", 0, 0, 0]], "relaxed_in": "r²SCAN", "starting_structure": "a calculated one from the Alexandria database"}, "ground_state": {"method": "r²SCAN", "program": "dft", "energy_above_hull_meV_per_atom": 101, "magnetic_order": "antiferromagnetic"}, "notes_on_the_results": {"notes": ["With 2% less and more volume (steps of 0.02 in ln V), and the shape and atoms relaxed, in the same magnetic order, the pressure changes by +2.18 and −1.95 GPa, which is a bulk modulus of 103 GPa. Each 1% of volume changes a by 0.39%, b by 0.46% and c by 0.15%.", "The integral of the spin density's size, which is 0.67 μB per atom, changes by −2.10% when squeezed and by +2.05% when stretched, so d ln m/d ln V is 1.04."]}, "run_times": {"this_property": ["r²SCAN relaxation in a fixed cell, 6 runs (12 atoms, 490 k-points, spin-polarised): from 17 s (1 step) to 58 s (2 steps) on 16 vCPUs, summing to 3.0 min."]}}